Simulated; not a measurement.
{"formula": "EuYbInS4", "space_group": "Pnma", "property": "electric field gradients and quadrupole couplings", "method": {"name": "r²SCAN+rVV10", "program": "dft", "known_error": "In our tests on 74 crystals, none a known magnet or with a U, 83 quadrupole couplings lay typically 10% from the measured ones, but small ones can be far off, and in four salts with nearly degenerate d orbitals Fe's Mössbauer splittings were mostly 1.6 to 3 times too large."}, "notes": ["The gradients are for atoms at rest. Vzz is the tensor's principal value of largest size. A coupling is the size of eQVzz/h, for the isotope's tabulated quadrupole moment Q (Stone, IAEA, INDC(NDS)-0833, 2021). A site's number counts its element's sites in the structure's order.", "Spin–orbit coupling is left out, which can move the gradients at and beside Eu, Yb and In. In our tests it moved some heavy elements' by next to nothing, and Bi's in Bi₂Se₃ by over half.", "We haven't compared a gradient at Eu with measurement, so the known error doesn't cover it.", "The gradients are those of the magnetic state, whose order, uneven filling of the orbitals or slight distortion can give a site a gradient or an asymmetry that the structure's symmetry forbids. Where it makes a site's atoms differ, the largest is given. An NQR line leaves out the hyperfine field of that order, which would split it.", "The remaining notes are on the crystal's structure and ground state.", "r²SCAN can make the volume of a compound of divalent Eu 5% too small. r²SCAN binds trivalent Yb too weakly, by about 0.6 eV for each Yb atom beyond its usual error, and divalent YbCl₂ by 0.4, in our tests against measurement. It also puts Yb's filled 4f levels too high, which narrows the gap of a compound of divalent Yb or closes it.", "r²SCAN+rVV10 can give a metal moments that are too large, or that the real one lacks, and can choose the wrong order."], "caution": "Some of these results are doubtful; see the notes after them.", "values": {"sites": {"Eu": {"Vzz_1e21_V_per_m2": 1.96, "asymmetry": 0.54, "isotope": "151Eu", "quadrupole_coupling_size_MHz": 42.8, "highest_NQR_line_MHz": 12.2}, "Yb": {"Vzz_1e21_V_per_m2": null}, "In": {"Vzz_1e21_V_per_m2": -5.66, "asymmetry": 0.45, "Vzz_axis": "towards a neighbouring S", "isotope": "115In", "quadrupole_coupling_size_MHz": 106, "highest_NQR_line_MHz": 17.3}, "S1": {"Vzz_1e21_V_per_m2": 7.72, "asymmetry": 0.19, "isotope": "33S", "quadrupole_coupling_size_MHz": 12.9, "highest_NQR_line_MHz": 6.51}, "S2": {"Vzz_1e21_V_per_m2": 10.3, "asymmetry": 0.09, "isotope": "33S", "quadrupole_coupling_size_MHz": 17.2, "highest_NQR_line_MHz": 8.64}, "S3": {"Vzz_1e21_V_per_m2": 8.54, "asymmetry": 0.06, "isotope": "33S", "quadrupole_coupling_size_MHz": 14.3, "highest_NQR_line_MHz": 7.17}}}, "structure": {"cell": {"a": 13.907, "b": 8.055, "c": 6.593}, "sites": [["Eu", "4c", 0.2314, 0.25, 0.4949], ["Yb", "4a", 0, 0, 0], ["In", "4c", 0.4124, 0.25, 0.9175], ["S", "4c", 0.0706, 0.25, 0.761], ["S", "4c", 0.4146, 0.25, 0.2839], ["S", "8d", 0.1624, 0.5115, 0.24]], "relaxed_in": "r²SCAN+rVV10", "starting_structure": "a guess, made by putting other elements into another crystal's structure, and relaxing or resizing it with learned potentials"}, "ground_state": {"method": "r²SCAN+rVV10", "program": "dft", "energy_above_hull_meV_per_atom": 4, "magnetic_order": "ferrimagnetic"}, "notes_on_the_results": {"notes": ["In 10²¹ V/m², Vzz comes out as +1.65 (asymmetry 0.67) at Yb. That isn't given as a value, since the f shell may be partly filled, and this calculation can't be relied on for which of its orbitals are filled.", "By Löwdin's projections, In's p orbital along the axis of Vzz holds 0.55 electrons, and the two across it 0.49 each on average. These counts move charge from anions to cations, so they compare only between sites with like neighbours, and to about 0.03 electron. In our tests an imbalance of under 0.2 electron followed the gradient poorly.", "At Eu, S1, S2 and S3, a coarser mesh of k-points may change the gradient by up to a quarter, or by 0.04 × 10²¹ V/m² where it is small.", "The remaining notes are on the crystal's structure and ground state.", "The ground state's Fermi level lies about 0.2 eV below a gap of about 1.5 eV, with 4 holes between them for every 28 atoms. r²SCAN puts europium's filled 4f states too high, which often closes a gap, and then makes its magnetic order unreliable. In that functional the crystal's electrons nearly fill whole bands, so the real one may well be a semiconductor."]}, "run_times": {"this_property": ["r²SCAN+rVV10 single point with electric field gradients, with its SCF unconverged, 2 runs (28 atoms, spin-polarised): 9.3 min (105 k-points) and 14 min (144 k-points) on 16 vCPUs (Intel Xeon).", "r²SCAN+rVV10 single point with electric field gradients, 2 runs (28 atoms, spin-polarised): 9.6 min (105 k-points) and 28 min (144 k-points) on 32 vCPUs (Intel Xeon).", "r²SCAN+rVV10 single point, with its SCF unconverged (28 atoms, 120 k-points, spin-polarised): 11 min on 16 vCPUs (Intel Xeon).", "r²SCAN+rVV10 single point (28 atoms, 120 k-points, spin-polarised): 13 min on 32 vCPUs (AMD EPYC).", "Together these used 36 vCPU-hours."]}}